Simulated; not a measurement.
{"formula": "Mn2OF3", "space_group": "C2/m", "property": "Bader charges", "method": {"name": "r²SCAN+U (U = 1.7 eV on Mn), with Bader's analysis of the density", "program": "our DFT code", "known_error": "In our tests on over 100 crystals, our DFT code's and VASP's mean charges of an element differed by 0.01 e in the median, and by about 0.3 e at most, in perchlorates, where our DFT code's match a calculation with all the electrons."}, "notes": ["Sites are numbered by element in the order of the structure's list, and are given only where an element's atoms differ by 0.05 e or more.", "A Bader charge is not an oxidation state: in a salt it's usually smaller, and in an alloy it also counts how the atoms share the space.", "Our own script averages the atoms' charges, and gives any maximum of the density on a bond between two like atoms of a non-metal or metalloid to those atoms.", "Electrons between the atoms, as in an electride, count as an atom's unless the density has a maximum there.", "The remaining notes are on the crystal's structure and ground state.", "r²SCAN+U can choose the wrong magnetic order, or give one to a crystal that really has none."], "caution": "The crystal's structure or ground state is in some doubt; see the notes after the results.", "values": {"mean_charges_e": {"Mn": 1.79, "O": -1.17, "F": -0.8}, "charges_of_unlike_sites_e": {"Mn1": 1.68, "Mn2": 1.92, "Mn3": 1.72, "Mn4": 1.74, "Mn5": 1.89, "O1": -1.14, "O2": -1.2}, "mean_basin_volumes_Å3": {"Mn": 9.0, "O": 14.5, "F": 13.3}}, "structure": {"cell": {"a": 9.223, "b": 6.745, "c": 9.344, "beta": 94.65}, "sites": [["Mn", "2a", 0, 0, 0], ["Mn", "2d", 0, 0.5, 0.5], ["Mn", "4i", 0.1469, 0, 0.617], ["Mn", "4i", 0.2443, 0, 0.2645], ["Mn", "4i", 0.3884, 0, 0.8938], ["O", "4g", 0, 0.3139, 0], ["O", "4i", 0.2939, 0, 0.4742], ["F", "4h", 0, 0.1956, 0.5], ["F", "4i", 0.0147, 0, 0.2362], ["F", "4i", 0.2236, 0, 0.0438], ["F", "4i", 0.474, 0, 0.2806], ["F", "8j", 0.2323, 0.3122, 0.2308]], "relaxed_in": "r²SCAN+U (U = 1.7 eV on Mn)", "starting_structure": "a calculated one from the Materials Project"}, "ground_state": {"method": "r²SCAN+U", "program": "our DFT code", "energy_above_hull_meV_per_atom": 47, "magnetic_order": "ferrimagnetic", "kind_of_order_is_decided_in_this_method": false}, "notes_on_the_results": {"notes": ["The remaining notes are on the crystal's structure and ground state.", "Another structure of this formula, one from the Materials Project in space group Imma, lies 16 meV per atom below the crystal.", "The magnetic order is undecided, since the lowest states are too close to rank with confidence.", "In its magnetic order, a distortion shifts atoms by up to 0.02 Å, which is averaged out in the structure that is given.", "The ground state's Fermi level lies about 0.2 eV below a gap of about 0.6 eV, with 1 hole between them for every 24 atoms.", "The crystal comes out as a metal with its U, which suits insulators: a U favours moments, and an order of charges or orbitals that would open a gap can be missed."]}, "run_times": {"this_property": ["Our DFT code, r²SCAN+U single point with Bader charges (24 atoms, 384 k-points, spin-polarised): 7.3 min on 16 vCPUs (Intel Xeon)."]}}